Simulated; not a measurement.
{"formula": "Ca2PtZn4Ge3", "space_group": "P-4m2", "property": "electric field gradients and quadrupole couplings", "method": {"name": "r²SCAN", "program": "dft", "known_error": "These runs use's own PAW data, which differ from the ground state's."}, "notes": ["The gradients are for atoms at rest. Vzz is the tensor's principal value of largest size. A coupling is the size of eQVzz/h, for the isotope's tabulated quadrupole moment Q (Stone, IAEA, INDC(NDS)-0833, 2021). A site's number counts its element's sites in the structure's order.", "Spin–orbit coupling is left out, which can move the gradients at and beside Pt. In our tests it moved some heavy elements' by next to nothing, and Bi's in Bi₂Se₃ by over half.", "We haven't compared a gradient at Pt with measurement, so the known error doesn't cover it."], "caution": "Some of these results are doubtful; see the notes after them.", "structure": {"cell": {"a": 4.135, "c": 10.842}, "sites": [["Ca", "2g", 0, 0.5, 0.2443], ["Pt", "1a", 0, 0, 0], ["Zn", "1c", 0.5, 0.5, 0.5], ["Zn", "1d", 0, 0, 0.5], ["Zn", "2g", 0, 0.5, 0.8624], ["Ge", "1b", 0.5, 0.5, 0], ["Ge", "2g", 0, 0.5, 0.638]], "relaxed_in": "r²SCAN", "starting_structure": "a calculated one from the Alexandria database"}, "values": {"sites": {"Ca": {"Vzz_1e21_V_per_m2": -1.16, "asymmetry": 0.25, "isotope": "43Ca", "quadrupole_coupling_size_MHz": 1.15, "highest_NQR_line_MHz": 0.244}, "Pt": {"Vzz_1e21_V_per_m2": -10.5, "asymmetry": 0.0, "Vzz_axis": "along c"}, "Zn1": {"Vzz_1e21_V_per_m2": -1.68, "asymmetry": 0.0, "isotope": "67Zn", "quadrupole_coupling_size_MHz": 4.95, "highest_NQR_line_MHz": 1.49}, "Zn2": {"Vzz_1e21_V_per_m2": -1.82, "asymmetry": 0.0, "isotope": "67Zn", "quadrupole_coupling_size_MHz": 5.36, "highest_NQR_line_MHz": 1.61}, "Zn3": {"Vzz_1e21_V_per_m2": 4.14, "asymmetry": 0.0, "isotope": "67Zn", "quadrupole_coupling_size_MHz": 12.2, "highest_NQR_line_MHz": 3.66}, "Ge1": {"Vzz_1e21_V_per_m2": -9.72, "asymmetry": 0.0, "isotope": "73Ge", "quadrupole_coupling_size_MHz": 46.1, "highest_NQR_line_MHz": 7.68}, "Ge2": {"Vzz_1e21_V_per_m2": -0.61, "asymmetry": 0.45, "isotope": "73Ge", "quadrupole_coupling_size_MHz": 2.89, "highest_NQR_line_MHz": 0.473}}}, "ground_state": {"method": "r²SCAN", "program": "dft", "energy_above_hull_meV_per_atom": 65, "magnetic_order": "none"}, "notes_on_the_results": {"notes": ["By Löwdin's projections in the DFT code, Pt's d orbitals hold 9.22 electrons, and dxy + dx²−y² − (dxz + dyz)/2 − dz² is −0.04, with z along the axis of Vzz. These counts move charge from anions to cations, so they compare only between sites with like neighbours, and to about 0.03 electron. A positive imbalance makes Vzz more positive, but uneven p orbitals, which aren't counted, often outweigh it.", "The gradient at Pt is what is left of large parts that cancel.", "At Ca, Zn1, Zn2, Zn3, Ge1 and Ge2, a coarser mesh of k-points may change the gradient by up to a quarter, or by 0.04 × 10²¹ V/m² where it is small."]}, "run_times": {"this_property": ["r²SCAN single point with electric field gradients (10 atoms, 2,250 k-points): 94 s on 4 vCPUs (Intel Xeon).", "r²SCAN single point with electric field gradients on a coarser k-mesh as a check (10 atoms, 968 k-points): 74 s on 4 vCPUs (Intel Xeon).", "r²SCAN single point (10 atoms, 486 k-points): 37 s on 4 vCPUs (AMD EPYC).", "Together these used 14 vCPU-minutes."]}}